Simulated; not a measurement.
{"formula": "CsLiSO4", "space_group": "Pnma", "property": "relaxed structure and ground state", "method": {"name": "r²SCAN", "program": "dft", "in_general": "The crystal is relaxed with density functional theory in a plane-wave PAW code, using r²SCAN, a meta-GGA functional, with spin. DFT starts from a learned potential's guess (PET-MAD or PET-OMat) where that lies near the starting structure, and from the starting structure too where the guess goes far. A few collinear magnetic orders are tried wherever a moment survives, and the relaxation keeps the starting symmetry unless such an order lowers it. All this is at 0 K, for perfectly ordered crystals, without zero-point energy, spin–orbit coupling, a Hubbard U or long-range dispersion forces."}, "values": {"volume_Å3_per_atom": 16.14, "density_g_per_cm3": 3.47, "formation_energy_eV_per_atom": -2.059, "cohesive_energy_eV_per_atom": 4.43, "band_gap_eV": 6.11, "least_direct_gap_eV": 6.11, "magnetic_order": "none"}, "structure": {"cell": {"a": 8.661, "b": 5.458, "c": 9.562}, "sites": [["Cs", "4c", 0.0034, 0.25, 0.2186], ["Li", "4c", 0.3203, 0.25, 0.9172], ["S", "4c", 0.209, 0.25, 0.5798], ["O", "4c", 0.039, 0.25, 0.5779], ["O", "4c", 0.2647, 0.25, 0.7257], ["O", "8d", 0.2315, 0.5292, 0.0072]], "relaxed_in": "r²SCAN", "starting_structure": "a measured one from the Crystallography Open Database", "before_relaxation": {"space_group": "Pnma", "cell": {"a": 8.82, "b": 5.456, "c": 9.456}, "sites": [["Cs", "4c", 0.0015, 0.25, 0.2157], ["Li", "4c", 0.331, 0.25, 0.916], ["S", "4c", 0.204, 0.25, 0.5831], ["O", "4c", 0.0412, 0.25, 0.594], ["O", "4c", 0.2632, 0.25, 0.726], ["O", "8d", 0.2391, 0.5325, 0.0101]]}}, "measured": ["Measured at an unlisted temperature: a = 8.820 Å, b = 5.456 Å and c = 9.456 Å (Doklady Akademii Nauk SSSR 247, 1384, 1979; COD 1530212). The relaxed volume is 0.7% smaller. In the measured cell, the relaxed fractional coordinates put every atom within 0.16 Å of its measured place."], "notes_on_the_results": {"notes": ["Relaxed CsLiSO₄: space group Pnma, 28 atoms in the primitive cell, 16.14 Å³ per atom, 3.47 g/cm³", "Neighbours: Cs has 11 O at 3.20 to 3.62 Å [4 more O at 3.79 to 3.84 Å]. Li has 4 O (2 at 1.89 and 2 at 1.91 Å) [LiO₄ tetrahedron, angles 106 to 113°]. S has 4 O (1 at 1.47 and 3 at 1.48 Å). O1 has 1 S at 1.47 Å, 1 Li at 1.89 Å and 3 Cs (2 at 3.37 and 1 at 3.45 Å). O2 has 1 S at 1.48 Å, 1 Li at 1.89 Å and 4 Cs (2 at 3.39 and 2 at 3.62 Å). O3 has 1 S at 1.48 Å, 1 Li at 1.91 Å and 2 Cs at 3.20 and 3.21 Å. The shortest Cs–Li distance is 3.66 Å and Cs–S 3.81 Å.", "DFT ends in this structure both from the starting structure and from a learned potential's guess.", "Formation energy: −2.059 eV per atom, from bcc Cs (space group Im-3m), bcc Li (space group Im-3m), orthorhombic S₈ (space group Fddd) and O₂ molecules.", "Magnetism: no moments survive from a start with parallel spins.", "Band gap (r²SCAN): 6.11 eV, direct, at Γ."]}, "run_times": {"this_calculation": ["The learned potential PET-MAD, first guess at the structure, which DFT may not use (28 atoms): 19 s on 4 vCPUs (Intel Xeon).", "r²SCAN single point, 3 runs (28 atoms): from 10 s (90 k-points) to 53 s (24 k-points, spin-polarised) on 4 vCPUs (AMD EPYC), summing to 97 s.", "r²SCAN relaxation, 2 runs (28 atoms): 52 s (16 k-points, 8 steps) and 57 s (24 k-points, 7 steps) on 4 vCPUs (AMD EPYC 9R45).", "r²SCAN single point with band energies (28 atoms, 24 k-points, bands at 35 k-points): 3 s on one H100 GPU.", "r²SCAN single point with band energies (28 atoms, 24 k-points, bands at 4 k-points): 14 s on 4 vCPUs (AMD EPYC).", "Together these used 16 vCPU-minutes and 3 s of an H100."]}}